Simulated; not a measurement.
{"formula": "PdAlCr4S8", "space_group": "I-4m2", "property": "lattice thermal conductivity", "of": {"temperature_K": 600}, "method": {"name": "the phonons' Boltzmann equation with three-phonon, four-phonon and isotope scattering but none by spins, and wave-like tunnelling between branches, on forces from r²SCAN", "program": "The DFT code, phono3py 4.13 and FourPhonon 1.3, with our own scripts for the force constants", "known_error": "In our test of r²SCAN near 300 K on 44 crystals that are bonded in three dimensions, it lay typically 13% above single crystals' measured values and 50% above polycrystals', and one in ten was off by a factor of 2. None of those was a metal or a magnet, or held hydrogen."}, "notes": ["The crystal is taken as perfectly ordered, and any mixing of its elements on one kind of site, as in a solid solution, would usually lower the conductivity, and greatly if their masses differ widely.", "The conductivity is a mean over directions, for the perfect lattice as it is at 0 K, whether or not that survives to this temperature.", "The force constants were fitted to the forces in 50 randomly displaced supercells, with Born charges found by perturbation theory with PBEsol+U, on the crystal as relaxed in that, with a U of 2.8 eV on Cr and 3.5 eV on Pd.", "The forces are those of the antiferromagnetic state that was calculated, at 0 K. Heat that the spins carry is left out, and so is their scattering of phonons. That scattering would lower the lattice's part, above all where the spins are disordered. In our test at 300 K, MnF₂, MnO and MnTe, and NiO and Fe₂O₃ with a U, came out at 0.7 to 1.4 times their measured conductivities, but Cr₂O₃ at 3.4 times.", "The strongest bonds set the cubic forces' share, which says little of a loosely held atom.", "The carriers' medians are weighted by the heat that each mode carries, and that of the free path needn't be the product of the other two. These medians follow whichever modes still carry the heat, so more scattering can raise them.", "Branches are counted from the lowest at each wavevector.", "The phonons' mesh has 490 wavevectors, and a listed mode's share of the heat is that of all its equivalent wavevectors together. The modes nearest Γ also stand for the longer waves that the mesh misses, so their shares, and those of the lowest frequencies, depend on the mesh.", "Tunnelling between branches is in the conductivity, and is left out of the shares of the heat and of the medians.", "The heat capacity and the diffusivity too are the vibrations' alone.", "Wavevectors q are in the reciprocal axes of the conventional cell.", "The remaining notes are on the crystal's structure and ground state.", "r²SCAN can choose the wrong magnetic order, or give one to a crystal that really has none."], "caution": "The crystal's structure or ground state is in some doubt; see the notes after the results.", "values": {"conductivity_W_per_m_K": 4.3, "conductivity_by_axis_W_per_m_K": {"a": 4.3, "b": 4.3, "c": 4.2}, "isotopically_pure_conductivity_W_per_m_K": 4.3, "conductivity_in_100_nm_grains_W_per_m_K": 2.7, "conductivity_by_axis_within_one_100_nm_grain_W_per_m_K": {"a": 2.8, "b": 2.8, "c": 2.4}, "frequency_below_which_heat_is_carried_in_100_nm_grains_cm-1": {"50%": 69, "90%": 196}, "percent_of_heat_by_the_lowest_three_branches_in_100_nm_grains": 67, "lattice_thermal_diffusivity_mm2_per_s": 1.9, "isochoric_heat_capacity_MJ_per_m3_K": 2.25, "heat_carriers": {"median_free_path_nm": 51, "median_speed_km_per_s": 3.0, "median_lifetime_ps": 13, "percent_of_heat_capacity_that_carries_half_the_heat": 0.47}, "frequency_below_which_heat_is_carried_cm-1": {"50%": 53, "90%": 155}, "percent_of_heat_by_frequency_cm-1": {"0 to 25": 17, "25 to 50": 33, "50 to 75": 20, "75 to 100": 12, "100 to 125": 4, "125 to 150": 5, "150 to 175": 2, "175 to 200": 2, "200 to 225": 2, "over 225": 4}, "percent_of_heat_by_branch": {"1": 21, "2": 39, "3": 19, "4": 4, "5": 1, "6": 2, "7 to 42": 14}, "modes_that_carry_the_most_heat": [{"branch": 1, "at": "q = (1/7, 0, 0)", "equivalent_wavevectors": 4, "frequency_cm-1": 21, "speed_km_per_s": 3.1, "lifetime_ps": 110, "percent_of_heat": 6.3}, {"branch": 2, "at": "q = (1/7, 0, 1/5)", "equivalent_wavevectors": 8, "frequency_cm-1": 31, "speed_km_per_s": 3.1, "lifetime_ps": 48, "percent_of_heat": 4.8}, {"branch": 3, "at": "q = (1/7, 0, 0)", "equivalent_wavevectors": 4, "frequency_cm-1": 41, "speed_km_per_s": 5.9, "lifetime_ps": 22, "percent_of_heat": 4.6}, {"branch": 3, "at": "q = (1/7, 0, 1/5)", "equivalent_wavevectors": 8, "frequency_cm-1": 56, "speed_km_per_s": 5.3, "lifetime_ps": 12, "percent_of_heat": 3.6}, {"branch": 2, "at": "q = (1/7, 0, 0)", "equivalent_wavevectors": 4, "frequency_cm-1": 22, "speed_km_per_s": 3.3, "lifetime_ps": 53, "percent_of_heat": 3.5}, {"branch": 1, "at": "q = (0, 0, 1/5)", "equivalent_wavevectors": 2, "frequency_cm-1": 22, "speed_km_per_s": 3.1, "lifetime_ps": 110, "percent_of_heat": 3.3}, {"branch": 2, "at": "q = (0, 0, 1/5)", "equivalent_wavevectors": 2, "frequency_cm-1": 22, "speed_km_per_s": 3.1, "lifetime_ps": 110, "percent_of_heat": 3.3}, {"branch": 3, "at": "q = (0, 0, 1/5)", "equivalent_wavevectors": 2, "frequency_cm-1": 38, "speed_km_per_s": 5.3, "lifetime_ps": 37, "percent_of_heat": 3.3}], "heat_capacity_weighted_anharmonic_linewidth_percent_of_frequency": 1.6, "cubic_forces_at_classical_thermal_displacements_percent_of_harmonic": 23, "four_phonon_percent_of_heat_carrying_phonons_scattering": 9, "tunnelling_percent_of_conductivity": 5}, "structure": {"cell": {"a": 7.176, "c": 9.675}, "sites": [["Pd", "2a", 0, 0, 0], ["Al", "2c", 0, 0.5, 0.25], ["Cr", "8i", 0.2609, 0, 0.3715], ["S", "8i", 0.2303, 0, 0.6222], ["S", "8i", 0.2793, 0, 0.1245]], "relaxed_in": "r²SCAN", "starting_structure": "a guess, made by putting other elements into another crystal's structure, and relaxing or resizing it with learned potentials"}, "ground_state": {"method": "r²SCAN", "program": "dft", "energy_above_hull_meV_per_atom": 15, "magnetic_order": "antiferromagnetic"}, "notes_on_the_results": {"notes": ["The conductivity would be 10% higher without four-phonon scattering, and unchanged in the relaxation-time approximation.", "Our own correction for the longest sound waves, which phono3py's mesh samples poorly, gives 17% of the conductivity.", "The grains' walls are taken to scatter every phonon. The conductivity in grains includes 0.23 W/(m K) of tunnelling, which was calculated again with the walls' scattering added to the modes' widths. The values by axis within one grain include tunnelling.", "Tunnelling isn't calculated again for the mean values without four-phonon scattering and with one isotope of each element, but is held at 0.23 W/(m K).", "By the fitted force constants, the lowest optical mode at Γ is 83 cm⁻¹, moving the atoms mostly along c, with 76% of its kinetic energy on Pd and 15% on S; and the lowest mode of the waves that double the cell, at q = (1/2, 1/2, 0), is 53 cm⁻¹, with 76% of its kinetic energy on Pd, 12% on S and 10% on Cr. A mode can be low because its atoms are heavy, so these shares needn't show which atom is held most loosely.", "A separate calculation of its harmonic spectrum, by frozen waves, found no imaginary mode at its own wavevectors.", "The remaining notes are on the crystal's structure and ground state.", "The crystal's relaxation began in space group F-43m with 14 atoms in the primitive cell, and didn't keep that symmetry.", "Against the structure on which the magnetic orders were first compared, the lowest one's relaxation strains the crystal by up to 3.4% and shifts atoms by up to 0.13 Å.", "Without a U, the gap in r²SCAN of a compound with moments on an open d shell can be several times too narrow."]}, "run_times": {"this_property": ["Drawing of randomly displaced supercells: 3 s on 4 vCPUs (Intel Xeon).", "r²SCAN single point, 54 runs (spin-polarised): from 60 s (84 atoms, 12 k-points) to 5.8 min (140 atoms, 20 k-points) on 16 vCPUs, summing to 2.3 h.", "PBEsol+U single point, 6 runs (28 atoms, 36 k-points, spin-polarised): 22 to 48 s each on 4 vCPUs (AMD EPYC), summing to 3.4 min.", "PBEsol+U single point, 2 runs (28 atoms, spin-polarised): 17 s (96 k-points) and 20 s (128 k-points) on 16 vCPUs (AMD EPYC).", "PBEsol+U search for the lowest filling of the orbitals (28 atoms, 4 k-points, spin-polarised, light settings): 12 s on 4 vCPUs (AMD EPYC).", "PBEsol+U relaxation (28 atoms, 36 k-points, spin-polarised, 7 steps): 21 s on 16 vCPUs (AMD EPYC).", "PBEsol+U single point with band energies, 2 runs (28 atoms, 96 k-points, spin-polarised): 26 s (bands at 3 k-points) and 42 s (bands at 40 k-points) on 16 vCPUs (AMD EPYC).", "PBEsol+U DFPT permittivity and Born charges with their ground state (28 atoms, 96 k-points, further k-points of its own for the field's response, spin-polarised): 4.5 min on 16 vCPUs (AMD EPYC).", "phono3py and FourPhonon, phonon Boltzmann transport with three-phonon scattering and randomly sampled four-phonon processes, after a fit of force constants to given forces (14 atoms, 490 three-phonon q-points): 2.4 min on 16 vCPUs (AMD EPYC).", "Together these used 39 vCPU-hours."]}}